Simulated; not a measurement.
{"formula": "BaW2TeO9", "space_group": "P2_1", "property": "vacancy", "of": {"defect": "Ba vacancy", "charge": 0}, "method": {"name": "r²SCAN supercell, relaxed in a fixed cell", "program": "dft", "known_error": "In 25 pure metals the vacancy's energy was 0.3 eV from the measured one on average and up to 1.1 eV off, and five vacancies other than O's in compounds with a gap were 0.2 to 1.1 eV too low; no alloy or metallic compound was checked, and of magnetic compounds only two oxides, whose O vacancies were 0.3 and 0.9 eV too high."}, "notes": ["Only the neutral defect was calculated, though in a crystal with a gap a charged one may cost less.", "The values leave out spin–orbit coupling.", "The remaining notes are on the crystal's structure and ground state.", "A real form can lie above another if it is made at high pressure or temperature. DFT can also misrank two forms, as r²SCAN puts rutile above anatase, and hcp Co above bcc.", "In a wide-gap oxide of Ti, V, Nb, Ta, Mo or W, the gap in r²SCAN is typically 0 to 15% below the measured edge of absorption, by our tests."], "caution": "The crystal's structure or ground state is in some doubt; see the notes after the results.", "values": {"formation_energy_with_its_atom_put_in_its_element_eV": null, "element_as": null, "change_of_net_moment_muB": null}, "structure": {"cell": {"a": 5.518, "b": 7.471, "c": 8.914, "beta": 90.38}, "sites": [["Ba", "2a", 0.2339, 0, 0.4372], ["W", "2a", 0.2797, 0.5201, 0.2638], ["W", "2a", 0.2777, 0.6985, 0.8243], ["Te", "2a", 0.1231, 0.2588, 0.9134], ["O", "2a", 0.0117, 0.144, 0.7037], ["O", "2a", 0.0399, 0.4813, 0.8289], ["O", "2a", 0.0494, 0.3413, 0.1254], ["O", "2a", 0.2074, 0.6779, 0.0564], ["O", "2a", 0.2123, 0.7195, 0.6314], ["O", "2a", 0.2692, 0.3719, 0.416], ["O", "2a", 0.4668, 0.9047, 0.8562], ["O", "2a", 0.4826, 0.0463, 0.1712], ["O", "2a", 0.478, 0.6844, 0.3334]], "relaxed_in": "r²SCAN", "starting_structure": "a measured one from the Crystallography Open Database"}, "ground_state": {"method": "r²SCAN", "program": "dft", "energy_above_hull_meV_per_atom": 8, "magnetic_order": "none"}, "notes_on_the_results": {"notes": ["Its energy isn't settled. Of the 68 atoms over 5.0 Å away, it moves 1 by more than the 0.5 Å that is allowed. The largest such move is Te's 1.02 Å, so the supercell may be too small for it, or the crystal unstable. With the atom put back, the supercell doesn't return to the crystal's state, but stays 1.07 eV above it. In a supercell of 104 atoms that repeats every 11.6 Å, the calculation gave 10.62 eV for the vacancy, against bcc Ba (space group Im-3m). Relaxed again without the vacancy, the supercell stays 1.07 eV above the undistorted crystal, so the vacancy is set against the undistorted one, with only 0.05 eV taken off for that. A lone vacancy's energy in this crystal may be very different, so nothing here counts as a value. A learned potential (PET-OMat) gave DFT its first guess. Four further starting structures for DFT had a new bond between two of the vacancy's anions. One of those gave the lowest form.", "The remaining notes are on the crystal's structure and ground state.", "The crystal lies 8 meV per atom above another structure of this formula, in space group Pnma."]}, "run_times": {"this_property": ["The learned potential PET-OMat, relaxations of a supercell with a vacancy (103 atoms, 1 defect position): 5.6 min on 16 vCPUs (AMD EPYC).", "r²SCAN relaxation in a fixed cell, 7 runs (9 k-points): from 97 s (104 atoms, 8 steps) to 6.8 min (103 atoms, spin-polarised, 12 steps) on 16 vCPUs (Intel Xeon), summing to 26 min.", "r²SCAN single point, 16 runs: from 56 s (103 atoms, 12 k-points) to 3.4 min (103 atoms, 9 k-points, spin-polarised) on 16 vCPUs (Intel Xeon), summing to 34 min.", "r²SCAN single point, 2 runs (26 atoms): 42 s (36 k-points) and 54 s (48 k-points) on 4 vCPUs (Intel Xeon).", "Together these used 17 vCPU-hours.", "Its runs, timed or not, include those on the perfect crystal, but not any shared ones behind its element's energy."]}}